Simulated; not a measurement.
{"series": "abstraction by a radical, as the face changes (reaction: CH₃(g) + H* → CH₄(g); crystal: GaN; cover of the other sites: H)", "what_changes": "the face", "about": "These values are gathered from the members' own records, and the series may have further members that aren't given here. A pair of members is compared in the methods that have both. The methods disagree on it if two put it in opposite orders, each by more than any stated margin, and it's otherwise too close to tell if one is within that margin. Signs are counted likewise. A percentage is null where the mean size is within the margin. Agreement between methods doesn't show that they're right.", "quantities": [{"quantity": "the barrier from the lowest earlier minimum on the surface to the saddle, in eV", "methods_and_checks": ["Plane-wave PAW DFT on slabs in the DFT code, with no zero-point terms. A learned potential proposed the structures, r²SCAN+rVV10 converged them, and any other method is a single point on those. This sort of step missed our check against measurements. Against 3 measured activation energies for an H atom to take hydrogen from silicon or diamond, with zero-point terms added and the lowest of our mechanisms for each, r²SCAN+rVV10 was off by 0.15 eV on average (131% of their mean size), and too low in each. Most of that error is diamond's, as silicon has almost no barrier. RPBE has no dispersion term, so can put a state that dispersion binds, as it does a large adsorbed molecule, far too high. The methods' agreement is therefore also counted without it."], "members": [{"member": "(000-1), at a surface N atom, with one top atom in four uncovered", "r²SCAN+rVV10": 0.48, "HSE06-D3(BJ)": 0.54, "rev-vdW-DF2": 0.33, "RPBE": 0.45}, {"member": "(0001), at a surface Ga atom, with one top atom in four uncovered", "r²SCAN+rVV10": 0.82, "HSE06-D3(BJ)": 0.76, "rev-vdW-DF2": 0.73, "RPBE": 0.72}, {"member": "(0001)-2×2 with N adatoms, at a surface N adatom", "note": "Its own record lists a doubt. It counts from the gas bound at another site.", "r²SCAN+rVV10": 1.35, "HSE06-D3(BJ)": 1.43, "rev-vdW-DF2": 1.08, "RPBE": 0.83, "ωB97M-V": 1.65}], "agreement": {"margin": 0.03, "all methods but RPBE": {"on_each_member's_sign": {"agree": 3, "disagree": 0}, "on_each_pair's_order": {"agree": 3, "disagree": 0}}, "all methods": {"on_each_member's_sign": {"agree": 3, "disagree": 0}, "on_each_pair's_order": {"agree": 3, "disagree": 0}}, "HSE06-D3(BJ) against r²SCAN+rVV10": {"on_each_member's_sign": {"agree": 3, "disagree": 0}, "on_each_pair's_order": {"agree": 3, "disagree": 0}, "mean_difference": 0.0267, "mean_absolute_difference_as_percent_of_the_mean_size": 7.5, "mean_absolute_difference_in_changes_between_members_as_percent_of_their_mean_size": 16.1}, "rev-vdW-DF2 against r²SCAN+rVV10": {"on_each_member's_sign": {"agree": 3, "disagree": 0}, "on_each_pair's_order": {"agree": 3, "disagree": 0}, "mean_difference": -0.17, "mean_absolute_difference_as_percent_of_the_mean_size": 19.2, "mean_absolute_difference_in_changes_between_members_as_percent_of_their_mean_size": 20.7}, "RPBE against r²SCAN+rVV10": {"on_each_member's_sign": {"agree": 3, "disagree": 0}, "on_each_pair's_order": {"agree": 3, "disagree": 0}, "mean_difference": -0.217, "mean_absolute_difference_as_percent_of_the_mean_size": 24.5, "mean_absolute_difference_in_changes_between_members_as_percent_of_their_mean_size": 56.3}}}, {"quantity": "the largest rise on the whole way from the reactants to the products, any desorption included, in eV", "methods_and_checks": ["Plane-wave PAW DFT on slabs in the DFT code, with no zero-point terms. A learned potential proposed the structures, r²SCAN+rVV10 converged them, and any other method is a single point on those. This sort of step missed our check against measurements. Against 3 measured activation energies for an H atom to take hydrogen from silicon or diamond, with zero-point terms added and the lowest of our mechanisms for each, r²SCAN+rVV10 was off by 0.15 eV on average (131% of their mean size), and too low in each. Most of that error is diamond's, as silicon has almost no barrier. RPBE has no dispersion term, so can put a state that dispersion binds, as it does a large adsorbed molecule, far too high. The methods' agreement is therefore also counted without it."], "members": [{"member": "(000-1), at a surface N atom, with one top atom in four uncovered", "r²SCAN+rVV10": 0.48, "HSE06-D3(BJ)": 0.54, "rev-vdW-DF2": 0.33, "RPBE": 0.45}, {"member": "(0001), at a surface Ga atom, with one top atom in four uncovered", "r²SCAN+rVV10": 0.82, "HSE06-D3(BJ)": 0.76, "rev-vdW-DF2": 0.73, "RPBE": 0.72}, {"member": "(0001)-2×2 with N adatoms, at a surface N adatom", "note": "Its own record lists a doubt. It counts from the gas bound at another site.", "r²SCAN+rVV10": 1.35, "HSE06-D3(BJ)": 1.43, "rev-vdW-DF2": 1.08, "RPBE": 0.83, "ωB97M-V": 1.65}], "agreement": {"margin": 0.03, "all methods but RPBE": {"on_each_member's_sign": {"agree": 3, "disagree": 0}, "on_each_pair's_order": {"agree": 3, "disagree": 0}}, "all methods": {"on_each_member's_sign": {"agree": 3, "disagree": 0}, "on_each_pair's_order": {"agree": 3, "disagree": 0}}, "HSE06-D3(BJ) against r²SCAN+rVV10": {"on_each_member's_sign": {"agree": 3, "disagree": 0}, "on_each_pair's_order": {"agree": 3, "disagree": 0}, "mean_difference": 0.0267, "mean_absolute_difference_as_percent_of_the_mean_size": 7.5, "mean_absolute_difference_in_changes_between_members_as_percent_of_their_mean_size": 16.1}, "rev-vdW-DF2 against r²SCAN+rVV10": {"on_each_member's_sign": {"agree": 3, "disagree": 0}, "on_each_pair's_order": {"agree": 3, "disagree": 0}, "mean_difference": -0.17, "mean_absolute_difference_as_percent_of_the_mean_size": 19.2, "mean_absolute_difference_in_changes_between_members_as_percent_of_their_mean_size": 20.7}, "RPBE against r²SCAN+rVV10": {"on_each_member's_sign": {"agree": 3, "disagree": 0}, "on_each_pair's_order": {"agree": 3, "disagree": 0}, "mean_difference": -0.217, "mean_absolute_difference_as_percent_of_the_mean_size": 24.5, "mean_absolute_difference_in_changes_between_members_as_percent_of_their_mean_size": 56.3}}}, {"quantity": "the saddle's energy from the gas, in eV", "methods_and_checks": ["Plane-wave PAW DFT on slabs in the DFT code, with no zero-point terms. A learned potential proposed the structures, r²SCAN+rVV10 converged them, and any other method is a single point on those. This sort of step missed our check against measurements. Against 3 measured activation energies for an H atom to take hydrogen from silicon or diamond, with zero-point terms added and the lowest of our mechanisms for each, r²SCAN+rVV10 was off by 0.15 eV on average (131% of their mean size), and too low in each. Most of that error is diamond's, as silicon has almost no barrier. RPBE has no dispersion term, so can put a state that dispersion binds, as it does a large adsorbed molecule, far too high. The methods' agreement is therefore also counted without it."], "members": [{"member": "(000-1), at a surface N atom, with one top atom in four uncovered", "r²SCAN+rVV10": 0.26, "HSE06-D3(BJ)": 0.29, "rev-vdW-DF2": 0.11, "RPBE": 0.45}, {"member": "(0001), at a surface Ga atom, with one top atom in four uncovered", "r²SCAN+rVV10": -0.07, "HSE06-D3(BJ)": -0.09, "rev-vdW-DF2": -0.2, "RPBE": 0.36}, {"member": "(0001)-2×2 with N adatoms, at a surface N adatom", "note": "Its own record lists a doubt.", "r²SCAN+rVV10": 0.36, "HSE06-D3(BJ)": 0.38, "rev-vdW-DF2": 0.18, "RPBE": 0.39, "ωB97M-V": 0.6}], "agreement": {"margin": 0.03, "all methods but RPBE": {"on_each_member's_sign": {"agree": 3, "disagree": 0}, "on_each_pair's_order": {"agree": 3, "disagree": 0}}, "all methods": {"on_each_member's_sign": {"agree": 2, "disagree": 1}, "on_each_pair's_order": {"agree": 1, "disagree": 1, "too_close_to_tell": 1}}, "HSE06-D3(BJ) against r²SCAN+rVV10": {"on_each_member's_sign": {"agree": 3, "disagree": 0}, "on_each_pair's_order": {"agree": 3, "disagree": 0}, "mean_difference": 0.01, "mean_absolute_difference_as_percent_of_the_mean_size": 10.1, "mean_absolute_difference_in_changes_between_members_as_percent_of_their_mean_size": 11.6}, "rev-vdW-DF2 against r²SCAN+rVV10": {"on_each_member's_sign": {"agree": 3, "disagree": 0}, "on_each_pair's_order": {"agree": 3, "disagree": 0}, "mean_difference": -0.153, "mean_absolute_difference_as_percent_of_the_mean_size": 66.7, "mean_absolute_difference_in_changes_between_members_as_percent_of_their_mean_size": 11.6}, "RPBE against r²SCAN+rVV10": {"on_each_member's_sign": {"agree": 2, "disagree": 1}, "on_each_pair's_order": {"agree": 1, "disagree": 1, "too_close_to_tell": 1}, "mean_difference": 0.217, "mean_absolute_difference_as_percent_of_the_mean_size": 94.2, "mean_absolute_difference_in_changes_between_members_as_percent_of_their_mean_size": 93.0}}}, {"quantity": "the adsorption energy, in eV", "methods_and_checks": ["Plane-wave PAW DFT on slabs in the DFT code, with no zero-point terms. A learned potential proposed the structures, r²SCAN+rVV10 converged them, and any other method is a single point on those. This sort of step missed our check against measurements. Against 3 measured activation energies for an H atom to take hydrogen from silicon or diamond, with zero-point terms added and the lowest of our mechanisms for each, r²SCAN+rVV10 was off by 0.15 eV on average (131% of their mean size), and too low in each. Most of that error is diamond's, as silicon has almost no barrier. RPBE has no dispersion term, so can put a state that dispersion binds, as it does a large adsorbed molecule, far too high. The methods' agreement is therefore also counted without it."], "members": [{"member": "(000-1), at a surface N atom, with one top atom in four uncovered", "r²SCAN+rVV10": -0.21, "HSE06-D3(BJ)": -0.26, "rev-vdW-DF2": -0.21, "RPBE": 0.0}, {"member": "(0001), at a surface Ga atom, with one top atom in four uncovered", "r²SCAN+rVV10": -0.9, "HSE06-D3(BJ)": -0.86, "rev-vdW-DF2": -0.92, "RPBE": -0.36}, {"member": "(0001)-2×2 with N adatoms, at a surface N adatom", "note": "Its own record lists a doubt. In its adsorbed state the surface is already a radical, so the gas has begun to react.", "r²SCAN+rVV10": -0.98, "HSE06-D3(BJ)": -1.05, "rev-vdW-DF2": -0.9, "RPBE": -0.45, "ωB97M-V": -1.05}], "agreement": {"margin": 0.03, "all methods but RPBE": {"on_each_member's_sign": {"agree": 3, "disagree": 0}, "on_each_pair's_order": {"agree": 2, "disagree": 0, "too_close_to_tell": 1}}, "all methods": {"on_each_member's_sign": {"agree": 2, "disagree": 0, "too_close_to_tell": 1}, "on_each_pair's_order": {"agree": 2, "disagree": 0, "too_close_to_tell": 1}}, "HSE06-D3(BJ) against r²SCAN+rVV10": {"on_each_member's_sign": {"agree": 3, "disagree": 0}, "on_each_pair's_order": {"agree": 3, "disagree": 0}, "mean_difference": -0.0267, "mean_absolute_difference_as_percent_of_the_mean_size": 7.7, "mean_absolute_difference_in_changes_between_members_as_percent_of_their_mean_size": 14.3}, "rev-vdW-DF2 against r²SCAN+rVV10": {"on_each_member's_sign": {"agree": 3, "disagree": 0}, "on_each_pair's_order": {"agree": 2, "disagree": 0, "too_close_to_tell": 1}, "mean_difference": 0.02, "mean_absolute_difference_as_percent_of_the_mean_size": 4.8, "mean_absolute_difference_in_changes_between_members_as_percent_of_their_mean_size": 13.0}, "RPBE against r²SCAN+rVV10": {"on_each_member's_sign": {"agree": 2, "disagree": 0, "too_close_to_tell": 1}, "on_each_pair's_order": {"agree": 3, "disagree": 0}, "mean_difference": 0.427, "mean_absolute_difference_as_percent_of_the_mean_size": 61.2, "mean_absolute_difference_in_changes_between_members_as_percent_of_their_mean_size": 42.9}}}, {"quantity": "the reaction energy, in eV", "methods_and_checks": ["Plane-wave PAW DFT on slabs in the DFT code, with no zero-point terms. A learned potential proposed the structures, r²SCAN+rVV10 converged them, and any other method is a single point on those. This sort of step missed our check against measurements. Against 3 measured activation energies for an H atom to take hydrogen from silicon or diamond, with zero-point terms added and the lowest of our mechanisms for each, r²SCAN+rVV10 was off by 0.15 eV on average (131% of their mean size), and too low in each. Most of that error is diamond's, as silicon has almost no barrier. RPBE has no dispersion term, so can put a state that dispersion binds, as it does a large adsorbed molecule, far too high. The methods' agreement is therefore also counted without it."], "members": [{"member": "(000-1), at a surface N atom, with one top atom in four uncovered", "r²SCAN+rVV10": 0.04, "HSE06-D3(BJ)": 0.1, "rev-vdW-DF2": -0.08, "RPBE": -0.11}, {"member": "(0001), at a surface Ga atom, with one top atom in four uncovered", "r²SCAN+rVV10": -1.11, "HSE06-D3(BJ)": -1.17, "rev-vdW-DF2": -1.3, "RPBE": -1.34}, {"member": "(0001)-2×2 with N adatoms, at a surface N adatom", "note": "Its own record lists a doubt.", "r²SCAN+rVV10": 0.17, "HSE06-D3(BJ)": 0.21, "rev-vdW-DF2": 0.04, "RPBE": 0.0, "ωB97M-V": 0.26}], "agreement": {"margin": 0.03, "all methods but RPBE": {"on_each_member's_sign": {"agree": 2, "disagree": 1}, "on_each_pair's_order": {"agree": 3, "disagree": 0}}, "all methods": {"on_each_member's_sign": {"agree": 1, "disagree": 1, "too_close_to_tell": 1}, "on_each_pair's_order": {"agree": 3, "disagree": 0}}, "HSE06-D3(BJ) against r²SCAN+rVV10": {"on_each_member's_sign": {"agree": 3, "disagree": 0}, "on_each_pair's_order": {"agree": 3, "disagree": 0}, "mean_difference": 0.0133, "mean_absolute_difference_as_percent_of_the_mean_size": 12.1, "mean_absolute_difference_in_changes_between_members_as_percent_of_their_mean_size": 9.4}, "rev-vdW-DF2 against r²SCAN+rVV10": {"on_each_member's_sign": {"agree": 2, "disagree": 1}, "on_each_pair's_order": {"agree": 3, "disagree": 0}, "mean_difference": -0.147, "mean_absolute_difference_as_percent_of_the_mean_size": 33.3, "mean_absolute_difference_in_changes_between_members_as_percent_of_their_mean_size": 5.5}, "RPBE against r²SCAN+rVV10": {"on_each_member's_sign": {"agree": 1, "disagree": 1, "too_close_to_tell": 1}, "on_each_pair's_order": {"agree": 3, "disagree": 0}, "mean_difference": -0.183, "mean_absolute_difference_as_percent_of_the_mean_size": 41.7, "mean_absolute_difference_in_changes_between_members_as_percent_of_their_mean_size": 6.2}}}]}